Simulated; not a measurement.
{"material": "amorphous Y₀.₇Ga₀.₃O₀.₉₁N₀.₃₉ on 4H-SiC", "family": "amorphous insulators on GaN and silicon carbide", "design": {"channel": "4H-SiC", "host": "Y", "guest": "Ga", "share": 0.3, "nitrogen": 0.3}, "what": "one cell of amorphous Y₀.₇Ga₀.₃O₀.₉₁N₀.₃₉", "formula": "Ga14Y32N18O42", "method": "Quenched from the melt with the learned potential PET-MAD, which also gave the vibrations, and relaxed with its cell in r²SCAN (our DFT code). The gap with vibrations is from one snapshot, so its difference from the gap at rest is noisy. A gap is at Γ. It passes over one filled level for every 20 anions, and up to as many empty ones that are spread over fewer than ten atoms. The optical permittivity is from r²SCAN in VASP.", "check_against_measurements": {"summary": "Barriers for holes were compared with 18 photoemission values from three groups, mostly of simple oxides on GaN. A change of insulator within one group's values was 0.63 eV off, against 1.03 eV for predicting no change, but among the metal oxides alone it was hardly better than predicting no change. Barriers for electrons failed the same check (1.6 eV off, no better than no change), and oxynitrides, the interface's own dipole and the other properties are unchecked.", "properties": {"barrier for holes": {"bar": "missed, with an error in a change of 0.63 eV, where 0.5 was allowed and predicting no change gives 1.03", "least_change_taken_as_resolved": "0.65 eV"}}, "failed": {"barrier for electrons": "an error in a change of 1.63 eV, against a bar of 0.50 and 1.60 for predicting no change"}}, "known_limit": "Against 12 measured cases on GaN and SiC, ten of this method's conduction edges were within about 0.8 eV, as often high as low. MgO's was about 3 eV too low, and that of an oxide of Al and Ti 1.5 eV too high. So a change in the barrier for electrons between insulators was no better than predicting none.", "caveats": ["By our own rule, a cell is partly crystallised if its cations' strongest Bragg peak is over half a perfect crystal's. Glassy ones have 0.15 to 0.4 of it, and some lie between.", "The hybrid's gaps of these glasses can miss those of real films by about 2 eV either way. Silica's is 9.9 eV against a measured 8.9 (Afanas'ev and Stesmans, 2000), and MgO's barriers on GaN are 2.3 eV for holes and 0.1 for electrons, against a measured 1.2 and 2.8 (Supardan and colleagues, 2019)."], "quench_ps": 13.8, "partly_crystallised": false, "density_g_cm3": 5.041, "optical_permittivity_zz": 4.47, "gap_ev": {"r2scan": 2.583, "hse06": 3.38, "dielectric_dependent_pbe0": 3.899, "dielectric_dependent_pbe0_with_vibrations": 3.715}, "cations": {"Ga": {"anions_around": 3.857, "median_bond_angstrom": 1.905}, "Y": {"anions_around": 5.938, "median_bond_angstrom": 2.301}}, "largest_force_left_ev_angstrom": 0.026, "structure_from_learned_potential": {"lattice_angstrom": [[11.63, 0.0, 0.0], [0.0, 11.63, 0.0], [0.0, 0.0, 11.63]], "sites_fractional": [["O", 0.0885, 0.1194, 0.1897], ["Y", 0.8465, 0.1542, 0.755], ["O", 0.2278, 0.3116, 0.4376], ["Y", 0.4075, 0.4086, 0.8245], ["O", 0.2273, 0.8845, 0.7637], ["O", 0.8472, 0.0306, 0.6067], ["Ga", 0.6335, 0.9488, 0.8842], ["Y", 0.2788, 0.5034, 0.3406], ["Y", 0.9295, 0.6938, 0.9449], ["Ga", 0.3527, 0.3734, 0.1293], ["Ga", 0.9048, 0.5368, 0.4149], ["Ga", 0.1156, 0.8045, 0.6773], ["Y", 0.9692, 0.972, 0.2164], ["N", 0.4424, 0.5907, 0.3993], ["O", 0.795, 0.4805, 0.3001], ["O", 0.2856, 0.226, 0.1246], ["Y", 0.8342, 0.8715, 0.7074], ["N", 0.4259, 0.3763, 0.2751], ["O", 0.7143, 0.3399, 0.0635], ["Y", 0.3481, 0.7634, 0.8961], ["O", 0.2209, 0.3596, 0.8941], ["O", 0.0977, 0.8601, 0.2668], ["Y", 0.2128, 0.8371, 0.405], ["Ga", 0.4797, 0.5693, 0.5556], ["O", 0.0752, 0.3911, 0.6537], ["O", 0.2862, 0.2119, 0.673], ["N", 0.8644, 0.5277, 0.5768], ["Y", 0.1287, 0.2575, 0.7697], ["O", 0.7793, 0.5801, 0.006], ["Y", 0.116, 0.2329, 0.0402], ["Y", 0.1186, 0.9373, 0.9125], ["Y", 0.1504, 0.7417, 0.1377], ["O", 0.5975, 0.5006, 0.8173], ["Y", 0.8067, 0.6458, 0.1945], ["O", 0.9031, 0.2551, 0.3829], ["O", 0.983, 0.2486, 0.8901], ["N", 0.8821, 0.9981, 0.3832], ["O", 0.9745, 0.3593, 0.118], ["Ga", 0.3068, 0.6028, 0.6819], ["Y", 0.8688, 0.3974, 0.956], ["Y", 0.2252, 0.0432, 0.5934], ["N", 0.0897, 0.8958, 0.5516], ["Y", 0.8169, 0.315, 0.2272], ["Y", 0.7476, 0.8623, 0.4017], ["O", 0.2728, 0.7003, 0.2749], ["Y", 0.1602, 0.5261, 0.9571], ["O", 0.986, 0.525, 0.8665], ["Ga", 0.4965, 0.9834, 0.357], ["N", 0.7209, 0.0202, 0.0315], ["N", 0.9949, 0.6205, 0.1207], ["Ga", 0.3393, 0.3174, 0.5586], ["N", 0.3671, 0.4602, 0.626], ["O", 0.5004, 0.6723, 0.9656], ["Y", 0.7691, 0.1463, 0.4492], ["N", 0.7559, 0.8197, 0.8792], ["O", 0.4146, 0.0199, 0.6431], ["O", 0.5015, 0.8737, 0.8265], ["N", 0.2171, 0.4764, 0.1425], ["N", 0.4235, 0.0994, 0.2757], ["N", 0.696, 0.7839, 0.5975], ["Ga", 0.7384, 0.6372, 0.5421], ["N", 0.676, 0.0703, 0.7882], ["N", 0.0521, 0.4895, 0.3644], ["O", 0.6071, 0.601, 0.2028], ["O", 0.1439, 0.7211, 0.9443], ["O", 0.3004, 0.5801, 0.8421], ["Y", 0.2381, 0.1727, 0.306], ["Y", 0.0157, 0.5617, 0.6841], ["Y", 0.714, 0.417, 0.6744], ["Y", 0.5637, 0.1471, 0.6326], ["N", 0.2127, 0.1005, 0.9176], ["O", 0.2289, 0.0268, 0.4146], ["Ga", 0.9799, 0.0095, 0.5148], ["Y", 0.0434, 0.3236, 0.4847], ["O", 0.7289, 0.2429, 0.6059], ["Ga", 0.0546, 0.4884, 0.1982], ["O", 0.6562, 0.2567, 0.3262], ["Ga", 0.6834, 0.9263, 0.1533], ["O", 0.8182, 0.6817, 0.3956], ["O", 0.4574, 0.389, 0.0082], ["O", 0.4955, 0.2416, 0.7906], ["Ga", 0.8461, 0.9406, 0.9577], ["Y", 0.5899, 0.4713, 0.3461], ["O", 0.4111, 0.8592, 0.4271], ["Y", 0.6255, 0.2082, 0.9387], ["O", 0.9386, 0.9977, 0.8368], ["N", 0.4443, 0.6911, 0.6705], ["Y", 0.352, 0.0494, 0.0898], ["O", 0.7608, 0.309, 0.831], ["O", 0.4694, 0.2488, 0.495], ["O", 0.1715, 0.6626, 0.623], ["O", 0.981, 0.751, 0.7518], ["Y", 0.6026, 0.6923, 0.8094], ["O", 0.2805, 0.8769, 0.0414], ["O", 0.6105, 0.0146, 0.4776], ["O", 0.4843, 0.0805, 0.9741], ["Y", 0.3785, 0.0857, 0.8194], ["Y", 0.5032, 0.8587, 0.5997], ["Ga", 0.4937, 0.2369, 0.3273], ["N", 0.5883, 0.8811, 0.2682], ["N", 0.6297, 0.5163, 0.5359], ["O", 0.8093, 0.8384, 0.2051], ["Y", 0.5979, 0.5174, 0.0285], ["O", 0.9761, 0.8799, 0.0354], ["O", 0.0565, 0.1467, 0.5895], ["Y", 0.4636, 0.7234, 0.2748]]}, "structure_after_r2scan": {"lattice_angstrom": [[11.298, 0.103, -0.341], [0.103, 11.66, -0.205], [-0.341, -0.205, 11.88]], "sites_fractional": [["O", 0.0692, 0.1142, 0.1669], ["Y", 0.8337, 0.154, 0.766], ["O", 0.2239, 0.2791, 0.4512], ["Y", 0.3829, 0.3895, 0.8223], ["O", 0.2414, 0.8633, 0.7932], ["O", 0.8643, 0.0299, 0.6226], ["Ga", 0.6232, 0.9521, 0.8944], ["Y", 0.2893, 0.5198, 0.3315], ["Y", 0.918, 0.6918, 0.9442], ["Ga", 0.3492, 0.3698, 0.1262], ["Ga", 0.9339, 0.5591, 0.3924], ["Ga", 0.1336, 0.8187, 0.6743], ["Y", 0.9706, 0.9692, 0.2295], ["N", 0.4635, 0.6053, 0.4059], ["O", 0.8095, 0.4828, 0.2888], ["O", 0.2711, 0.2294, 0.1196], ["Y", 0.8198, 0.8804, 0.7157], ["N", 0.4296, 0.3841, 0.2732], ["O", 0.7126, 0.3443, 0.068], ["Y", 0.3334, 0.7507, 0.9257], ["O", 0.2115, 0.349, 0.8985], ["O", 0.0746, 0.8312, 0.2815], ["Y", 0.2138, 0.8412, 0.4058], ["Ga", 0.5022, 0.5734, 0.5583], ["O", 0.1062, 0.4065, 0.661], ["O", 0.3003, 0.2265, 0.6792], ["N", 0.9145, 0.5418, 0.5459], ["Y", 0.1235, 0.2537, 0.7558], ["O", 0.755, 0.5857, 0.9922], ["Y", 0.1022, 0.216, 0.0172], ["Y", 0.105, 0.9229, 0.9146], ["Y", 0.1393, 0.7381, 0.1405], ["O", 0.5664, 0.4972, 0.8413], ["Y", 0.8021, 0.6503, 0.1875], ["O", 0.9076, 0.261, 0.3884], ["O", 0.9755, 0.2591, 0.8703], ["N", 0.8854, 0.0047, 0.3937], ["O", 0.9775, 0.3535, 0.109], ["Ga", 0.3266, 0.6075, 0.6855], ["Y", 0.8596, 0.4071, 0.956], ["Y", 0.2388, 0.0876, 0.5488], ["N", 0.125, 0.9238, 0.5628], ["Y", 0.8276, 0.3116, 0.2266], ["Y", 0.7576, 0.8627, 0.3987], ["O", 0.2773, 0.7015, 0.2726], ["Y", 0.151, 0.5187, 0.9526], ["O", 0.9686, 0.5304, 0.8562], ["Ga", 0.4953, 0.9904, 0.3511], ["N", 0.7134, 0.0237, 0.0342], ["N", 0.9855, 0.6079, 0.1083], ["Ga", 0.3456, 0.3249, 0.5594], ["N", 0.3917, 0.4639, 0.626], ["O", 0.4904, 0.6677, 0.9977], ["Y", 0.7699, 0.158, 0.4567], ["N", 0.754, 0.8167, 0.8868], ["O", 0.4051, 0.0017, 0.632], ["O", 0.4855, 0.8644, 0.8671], ["N", 0.226, 0.4887, 0.1327], ["N", 0.4144, 0.1075, 0.2739], ["N", 0.7157, 0.781, 0.5749], ["Ga", 0.7667, 0.626, 0.5504], ["N", 0.6658, 0.0396, 0.7744], ["N", 0.0773, 0.4871, 0.3471], ["O", 0.609, 0.5981, 0.208], ["O", 0.1376, 0.7112, 0.9516], ["O", 0.2893, 0.5718, 0.834], ["Y", 0.2162, 0.1786, 0.2877], ["Y", 0.0346, 0.5763, 0.6883], ["Y", 0.6396, 0.3894, 0.7007], ["Y", 0.5544, 0.1284, 0.6339], ["N", 0.2073, 0.0829, 0.9141], ["O", 0.2005, 0.0264, 0.3768], ["Ga", 0.9878, 0.0164, 0.5266], ["Y", 0.0412, 0.3503, 0.4908], ["O", 0.7208, 0.2313, 0.6196], ["Ga", 0.0616, 0.4828, 0.1849], ["O", 0.6593, 0.2636, 0.3283], ["Ga", 0.6763, 0.9337, 0.152], ["O", 0.8412, 0.6927, 0.3709], ["O", 0.4547, 0.3606, 0.0048], ["O", 0.5185, 0.2606, 0.7737], ["Ga", 0.8428, 0.9383, 0.9721], ["Y", 0.6082, 0.4752, 0.3507], ["O", 0.4135, 0.8662, 0.4151], ["Y", 0.6065, 0.2201, 0.9454], ["O", 0.9273, 0.0064, 0.8625], ["N", 0.4669, 0.6928, 0.6756], ["Y", 0.3481, 0.0536, 0.0805], ["O", 0.7434, 0.3075, 0.8432], ["O", 0.4718, 0.2453, 0.4958], ["O", 0.1871, 0.6734, 0.6203], ["O", 0.9951, 0.7776, 0.7491], ["Y", 0.5967, 0.6881, 0.8497], ["O", 0.2712, 0.877, 0.0586], ["O", 0.6135, 0.0177, 0.474], ["O", 0.4753, 0.0823, 0.9604], ["Y", 0.3615, 0.0186, 0.8127], ["Y", 0.5148, 0.8427, 0.5797], ["Ga", 0.4906, 0.243, 0.3305], ["N", 0.5847, 0.8875, 0.261], ["N", 0.6567, 0.5071, 0.5512], ["O", 0.8083, 0.8458, 0.1979], ["Y", 0.5841, 0.5044, 0.0387], ["O", 0.9791, 0.8704, 0.0459], ["O", 0.0582, 0.1652, 0.586], ["Y", 0.47, 0.7267, 0.2688]]}, "run_times": ["r²SCAN and HSE06 on the channel's crystal in our DFT code (8 atoms): 8 s on 16 vCPUs (Intel Xeon).", "melt, quench and vibrations of the glass with PET-MAD, 6 runs (106 atoms): 894 to 1,851 s each on 4 vCPUs (AMD EPYC, Intel Xeon).", "r²SCAN relaxation of the glass in our DFT code, 6 runs (106 atoms): 203 to 1,067 s each on 16 vCPUs (Intel Xeon).", "levels of the glass in our DFT code, once with HSE06 and twice with dielectric-dependent PBE0, 6 runs (106 atoms): 398 to 721 s each on 16 vCPUs (Intel Xeon).", "melt and quench of the insulator on the channel with PET-MAD, 10 runs (280 atoms): 864 to 1,593 s each on 16 vCPUs (AMD EPYC, Intel Xeon).", "r²SCAN relaxation of the stack in our DFT code, 10 runs (376 atoms): 306 to 758 s each on 16 vCPUs (Intel Xeon)."]}